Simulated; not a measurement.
{"formula": "Bi4Si3O12", "space_group": "I-43d", "property": "surface energy and band edges", "of": {"face": "(3 1 0)", "terminations": ["Bi (out of Bi3O), with BiO (out of BiO3) at 1.11 Å, 2 O (out of BiO3) at 1.58 Å, O at 1.92 Å, O at 2.15 Å, O (out of 3 O) at 2.27 Å, Si2O2 at 2.55 Å, BiO (out of Bi3O) at 2.75 Å and SiO2 at 2.98 Å beneath it as cut", "2 Bi (out of Bi3O), with 2 O (out of 3 O) at 0.39 Å, BiO (out of BiO3) at 1.11 Å, Si at 1.35 Å, 2 O (out of BiO3) at 1.58 Å, O at 1.92 Å, O at 2.15 Å, 3 O at 2.30 Å, Si2O2 at 2.55 Å, Bi2O (out of Bi3O) at 2.73 Å and SiO2 at 2.98 Å beneath it as cut"]}, "method": {"name": "r²SCAN on a slab", "program": "dft"}, "notes": ["The cut isn't flat, but goes round some atoms.", "The cut breaks 17.8 Bi–O (2.18 to 2.60 Å) bonds per nm², for the two new faces together.", "The slab's two sides differ, so its energy and stress are their means, and any pair of numbers is in the order of the terminations.", "The slab is bare and stoichiometric. A learned potential (PET-OMat) chose its cut and starting positions, from which r²SCAN relaxed it, with its middle held.", "The values leave out spin–orbit coupling.", "The remaining notes are on the crystal's structure and ground state.", "With spin–orbit coupling a gap in r²SCAN is usually too narrow, so it needn't be nearer the real one than the gap without."], "caution": "Some of these results are doubtful; see the notes after them.", "values": {"mean_surface_energy_J_per_m2": null, "ionisation_energy_eV": null, "electron_affinity_eV": null}, "structure": {"cell": {"a": 10.311}, "sites": [["Bi", "16c", 0.0839, 0.0839, 0.0839], ["Si", "12a", 0.375, 0, 0.25], ["O", "48e", 0.038, 0.1179, 0.6903]], "relaxed_in": "r²SCAN", "starting_structure": "a measured one from the Crystallography Open Database", "slab": {"atoms": 228, "thickness_A": 19.6, "surface_cell": {"a": 10.31, "b": 17.1, "gamma": 107.5}}}, "ground_state": {"method": "r²SCAN", "program": "dft", "energy_above_hull_meV_per_atom": 0, "magnetic_order": "none"}, "notes_on_the_results": {"notes": ["More than 3.5 Å below the face, neighbouring atoms move 0.9 Å against each other as the slab relaxes, so it may no longer be a piece of this crystal. So its figures are unreliable, and none is given as a value.", "The remaining notes are on the crystal's structure and ground state.", "The ground state's band edges weren't searched for again with spin–orbit coupling, so its gap with that may be too wide.", "Without spin–orbit coupling, a wide gap in r²SCAN of an oxide of Bi is typically within about 10% of the measured edge of absorption."], "on_the_method": {"known_error": "None applies, since it gives no value."}}, "run_times": {"this_property": ["The learned potential PET-OMat, first guess at the structure, which DFT may not use (38 atoms): 9 s on 4 vCPUs (Intel Xeon).", "The learned potential PET-OMat, screening and relaxations of candidate slabs, 6 runs: from 10 s (at most 128 atoms) to 11 min (at most 200 atoms, 5 faces) on 16 vCPUs (Intel Xeon), summing to 27 min.", "r²SCAN relaxation in a fixed cell, 4 runs (cell with vacuum): from 3.7 min (76 atoms, 4 k-points, 10 steps) to 75 min (152 atoms, 2 k-points, 26 steps) on 16 vCPUs, summing to 1.8 h.", "r²SCAN relaxation in a fixed cell (228 atoms, 6 k-points, cell with vacuum, 37 steps): 5.9 h on 32 vCPUs (AMD EPYC).", "r²SCAN single point, 10 runs: from 28 s (76 atoms, 4 k-points, cell with vacuum) to 60 min (228 atoms, 6 k-points, cell with vacuum) on 16 vCPUs, summing to 2.9 h.", "r²SCAN single point, 5 runs (38 atoms): from 23 s (20 k-points) to 1.7 min (36 k-points) on 4 vCPUs, summing to 5.0 min.", "r²SCAN single point, 4 runs (cell with vacuum): from 51 min (228 atoms, 24 k-points) to 2.0 h (228 atoms, 4 k-points) on 32 vCPUs, summing to 5.7 h.", "r²SCAN single point with band energies (114 atoms, 9 k-points, bands at 20 k-points, cell with vacuum): 13 min on 16 vCPUs (AMD EPYC).", "r²SCAN single point with band energies (38 atoms, 3×3×3 k-mesh, bands at 1 k-point): 24 s on 4 vCPUs (Intel Xeon).", "r²SCAN single point with band energies (228 atoms, 6 k-points, bands at 14 k-points, cell with vacuum): 48 min on 32 vCPUs (AMD EPYC).", "HSE06 single point with band energies (38 atoms, 3×3×3 k-mesh, bands at 3 k-points): 2.5 min on 16 vCPUs (AMD EPYC).", "HSE06 single point (76 atoms, 4 k-points, cell with vacuum): 41 min on 16 vCPUs (AMD EPYC).", "r²SCAN single point, with its SCF unconverged (228 atoms, 4 k-points, cell with vacuum): 84 min on 16 vCPUs (AMD EPYC).", "Together these used 517 vCPU-hours.", "These runs were for 5 cuts of its faces together."]}}